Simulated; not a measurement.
{"formula": "Pd6AgAs", "space_group": "C2/m", "property": "plasma frequency and Fermi velocity", "method": {"name": "r²SCAN", "program": "The DFT code and BoltzTraP2 26.3.1", "known_error": "In our tests on 28 metals, its plasma frequencies missed the measured ones by 13% in the median and were mostly too high, most of all in the magnets Fe and FeSn, at 1.7 and 2.6 times the measured."}, "notes": ["BoltzTraP2 interpolated the bands from 3783 irreducible k-points. The sums over the Fermi surface are at 300 K, without spin–orbit coupling. The plasma frequency is Drude's, unscreened. All electrons are taken to have one mean free path λ, which isn't calculated. Correlations that make electrons heavier are left out."], "values": {"plasma_frequency_eV": 4.49, "rms_fermi_velocity_1e5_m_per_s": 4.74, "resistivity_times_mean_free_path_1e-16_ohm_m2": 12.8, "lowest_plasma_frequency_eV": 4.23, "highest_plasma_frequency_eV": 4.64, "resistivity_times_mean_free_path_along_best_axis_1e-16_ohm_m2": 11.2, "resistivity_times_mean_free_path_along_worst_axis_1e-16_ohm_m2": 14.3}, "structure": {"cell": {"a": 9.079, "b": 4.318, "c": 6.769, "beta": 111.96}, "sites": [["Pd", "4i", 0.22, 0, 0.3817], ["Pd", "4i", 0.2468, 0, 0.8562], ["Pd", "4i", 0.4812, 0, 0.2733], ["Ag", "2a", 0, 0, 0], ["As", "2c", 0, 0, 0.5]], "relaxed_in": "r²SCAN", "starting_structure": "a calculated one from the Alexandria database"}, "ground_state": {"method": "r²SCAN", "program": "dft", "energy_above_hull_meV_per_atom": 57, "magnetic_order": "none"}, "notes_on_the_results": {"notes": ["The plasma frequency is 4.64 eV at 20° from a, 4.57 along b and 4.23 at 20° from the normal to the ab plane, with a root mean square of 4.49. On their own k-mesh, these sums have 0.53 states per eV and atom at the Fermi level.", "The resistivity times λ is 11.2 × 10⁻¹⁶ Ω m² along b, 13.3 along [10−1] and 14.3 at 18° from [101], with a harmonic mean of 12.8."]}, "run_times": {"this_property": ["r²SCAN single point with band energies, 11 runs (8 atoms, 400 k-points): from 19 s (bands at 466 k-points) to 33 s (bands at 946 k-points) on 16 vCPUs (Intel Xeon), summing to 4.6 min.", "BoltzTraP2, band interpolation and Boltzmann transport, 3 runs (8 atoms, 5 bands): from 6 s (466 irreducible k-points) to 15 s (1,326 irreducible k-points) on 4 vCPUs (AMD EPYC), summing to 28 s.", "BoltzTraP2, band interpolation and Boltzmann transport (8 atoms, 5 bands, 3,783 irreducible k-points): 42 s on 32 vCPUs (Intel Xeon).", "Together these used 97 vCPU-minutes."]}}